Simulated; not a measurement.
{"formula": "Na2PtSe2", "space_group": "Cmc2_1", "property": "dielectric response", "method": {"name": "r²SCAN perturbation theory, at 0 K", "program": "dft", "known_error": "In our tests against measurements, in r²SCAN, electronic permittivities over 5, in transition metals' compounds, were typically 16% too high (12 crystals), and static ones under 20 in those compounds were 13% off (10, mostly measured at room temperature)."}, "notes": ["In our tests on crystals that have gaps under 1.5 eV and no Pb or Bi, the electronic permittivity was up to 40% off.", "The indices and the reflectance, at normal incidence, hold well below the gap and above the vibrations, and the polarisability is by Clausius and Mossotti's relation. A single permittivity is a mean over directions, and the single index and the reflectance follow from the mean electronic permittivity. The principal indices are listed lowest first, and the birefringence is their spread.", "Tensors have x along a and y in the plane of a and b, and a Born tensor is that of the atom at its site's listed position, with a row for each direction of the field. An element's sites are numbered in the structure's order.", "The listed frequencies are harmonic, at Γ and transverse, with each degenerate set given once. Stability away from Γ wasn't calculated.", "The static permittivity is for a cell that keeps its shape, so it leaves out any part from a piezoelectric strain.", "The values leave out spin–orbit coupling.", "The remaining notes are on the crystal's structure and ground state.", "The gap in r²SCAN is typically 20 to 30% too narrow, by our tests."], "caution": "Some of these results are doubtful; see the notes after them.", "structure": {"cell": {"a": 3.709, "b": 10.748, "c": 11.309}, "sites": [["Na", "4a", 0, 0.0618, 0], ["Na", "4a", 0, 0.3253, 0.2287], ["Pt", "4a", 0, 0.3632, 0.882], ["Se", "4a", 0, 0.0511, 0.2611], ["Se", "4a", 0, 0.2225, 0.503]], "relaxed_in": "r²SCAN", "starting_structure": "a calculated one from the Materials Project"}, "values": {"static_permittivity": 12.0, "electronic_permittivity": 6.58, "ionic_permittivity": 5.37, "refractive_index": 2.57, "principal_refractive_indices": [2.169, 2.368, 3.072], "birefringence": 0.903, "reflectance_below_the_gap": 0.193, "electronic_polarisability_Å3_per_formula_unit": 17.5, "static_permittivity_tensor": [[16.2, 0, 0], [0, 7.89, 0], [0, 0, 11.7]], "electronic_permittivity_tensor": [[9.44, 0, 0], [0, 4.7, 0], [0, 0, 5.61]], "born_charges_e": [{"site": "Na1", "mean": 1.16, "tensor": [[0.99, 0, 0], [0, 1.41, 0.33], [0, 0, 1.08]]}, {"site": "Na2", "mean": 1.3, "tensor": [[1.22, 0, 0], [0, 1.34, -0.22], [0, 0.08, 1.35]]}, {"site": "Pt", "mean": 0.44, "tensor": [[2.24, 0, 0], [0, -0.77, -0.69], [0, -0.64, -0.16]]}, {"site": "Se1", "mean": -1.47, "tensor": [[-2.23, 0, 0], [0, -1.01, -0.04], [0, -0.16, -1.16]]}, {"site": "Se2", "mean": -1.43, "tensor": [[-2.22, 0, 0], [0, -0.98, 0.05], [0, -0.08, -1.11]]}], "infrared_active_frequencies_cm-1": [36, 54, 63, 78, 90, 97, 102, 111, 120, 134, 151, 156, 163, 169, 182, 190, 195, 213, 216, 217, 221, 227], "permittivity_that_each_adds": [0.03, 0.0, 0.2, 0.0, 1.39, 1.56, 0.22, 0.43, 0.07, 0.04, 0.02, 0.03, 0.0, 0.43, 0.0, 0.07, 0.28, 0.04, 0.05, 0.44, 0.0, 0.05], "other_optical_frequencies_cm-1": [21, 88, 111, 182, 218], "highest_polar_longitudinal_frequency_cm-1": 234}, "ground_state": {"method": "r²SCAN", "program": "dft", "energy_above_hull_meV_per_atom": 0, "magnetic_order": "none"}, "notes_on_the_results": {"notes": ["The k-mesh may be coarse for the vibrations. It wasn't refined further, since a small error in their forces would change the static permittivity by under 4%.", "Of the 5.37 that the ions add to the mean permittivity, 1.56 comes from the vibration at 97 cm⁻¹ (kinetic energy 85% Na and 12% Pt), 1.39 from that at 90 cm⁻¹ (93% Na) and 0.44 from that at 217 cm⁻¹ (56% Se and 44% Pt). The lowest vibration that adds 0.1 or more is at 63 cm⁻¹ (77% Se and 20% Na), and adds 0.20. The polar vibrations' mean frequency, weighted by what each adds and taken over inverse squares, is 104 cm⁻¹.", "The lowest optical vibration's kinetic energy is 52% Pt and 40% Se, and the highest one's 69% Se and 27% Na.", "The remaining notes are on the crystal's structure and ground state.", "An estimate puts this formula's other structure higher. It rests on a stored DFT result in the DFT code's r²SCAN+rVV10, shifted by a fit to the scale of the DFT code's r²SCAN. Only the shift depends on a structure that a learned potential relaxed."]}, "run_times": {"this_property": ["r²SCAN DFPT Γ-point phonons, permittivity and Born charges with their ground state (10 atoms, 80 k-points, further k-points of its own for the field's response): 51 s on 16 vCPUs (AMD EPYC)."]}}